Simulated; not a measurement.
{"formula": "Cu2MoSe4", "space_group": "I-42m", "property": "lattice thermal conductivity", "of": {"temperature_K": 300}, "method": {"name": "the phonons' Boltzmann equation with three-phonon, four-phonon and isotope scattering, and wave-like tunnelling between branches, on forces from r²SCAN+rVV10", "program": "The DFT code, phono3py 4.13 and FourPhonon 1.3, with our own scripts for the force constants", "known_error": "In our test of r²SCAN+rVV10 near 300 K on 14 crystals of layers or chains, and none of molecules, it was typically a factor of 1.4 from the measured value, and mostly too high."}, "notes": ["The crystal is taken as perfectly ordered, and any mixing of its elements on one kind of site, as in a solid solution, would usually lower the conductivity, and greatly if their masses differ widely.", "The conductivity is a mean over directions, for the perfect lattice as it is at 0 K, whether or not that survives to this temperature.", "The force constants were fitted to the forces in 148 randomly displaced supercells, with Born charges found by perturbation theory with r²SCAN.", "Across weak bonds the value is the least sure: in three layered crystals, other random supercells moved it by 11 to 24%, and the ratio of the best direction to the worst by up to 37%.", "The strongest bonds set the cubic forces' share, which says little of a loosely held atom.", "The carriers' medians are weighted by the heat that each mode carries, and that of the free path needn't be the product of the other two. These medians follow whichever modes still carry the heat, so more scattering can raise them.", "The carriers' speed along a direction is only its part that way, and the figures that name no direction are of the mean.", "Branches are counted from the lowest at each wavevector.", "The phonons' mesh has 1,694 wavevectors, and a listed mode's share of the heat is that of all its equivalent wavevectors together. The modes nearest Γ also stand for the longer waves that the mesh misses, so their shares, and those of the lowest frequencies, depend on the mesh.", "Tunnelling between branches is in the conductivity, and is left out of the shares of the heat and of the medians.", "The grains' walls are taken to scatter every phonon. The values by axis within one grain include tunnelling.", "Wavevectors q are in the reciprocal axes of the conventional cell.", "The remaining notes are on the crystal's structure and ground state.", "r²SCAN+rVV10 puts Cu's and Ag's filled d levels too high, so such a compound's gap is typically 0.6 to 1.1 eV too narrow, and can close."], "values": {"conductivity_W_per_m_K": 4.9, "conductivity_by_axis_W_per_m_K": {"a": 6.7, "b": 6.7, "c": 1.4}, "isotopically_pure_conductivity_W_per_m_K": 5.1, "conductivity_in_100_nm_grains_W_per_m_K": 3.2, "conductivity_by_axis_within_one_100_nm_grain_W_per_m_K": {"a": 4.4, "b": 4.4, "c": 0.73}, "frequency_below_which_heat_is_carried_in_100_nm_grains_cm-1": {"50%": 50, "90%": 107}, "percent_of_heat_by_the_lowest_three_branches_in_100_nm_grains": 64, "lattice_thermal_diffusivity_mm2_per_s": 3.0, "isochoric_heat_capacity_MJ_per_m3_K": 1.67, "heat_carriers": {"median_free_path_nm": 47, "median_speed_km_per_s": 1.8, "median_lifetime_ps": 21, "percent_of_heat_capacity_that_carries_half_the_heat": 1.9}, "heat_carriers_along_the_best_direction": {"median_speed_km_per_s": 1.6, "median_lifetime_ps": 20, "percent_of_heat_capacity_that_carries_half_the_heat": 1.3}, "heat_carriers_along_the_worst_direction": {"median_speed_km_per_s": 1.1, "median_lifetime_ps": 46, "percent_of_heat_capacity_that_carries_half_the_heat": 0.23}, "frequency_below_which_heat_is_carried_cm-1": {"50%": 43, "90%": 90}, "percent_of_heat_by_frequency_cm-1": {"0 to 20": 10, "20 to 40": 37, "40 to 60": 26, "60 to 80": 12, "80 to 100": 8, "100 to 120": 2, "120 to 140": 3, "over 140": 3}, "percent_of_heat_by_branch": {"1": 15, "2": 27, "3": 32, "4": 7, "5": 5, "6": 6, "7 to 21": 7}, "modes_that_carry_the_most_heat": [{"branch": 3, "at": "q = (1/11, 0, 1/7)", "equivalent_wavevectors": 8, "frequency_cm-1": 25, "speed_km_per_s": 3.9, "lifetime_ps": 48, "percent_of_heat": 2.8}, {"branch": 3, "at": "q = (1/11, 1/11, 1/7)", "equivalent_wavevectors": 8, "frequency_cm-1": 31, "speed_km_per_s": 3.5, "lifetime_ps": 64, "percent_of_heat": 2.8}, {"branch": 3, "at": "q = (1/11, 0, 0)", "equivalent_wavevectors": 4, "frequency_cm-1": 23, "speed_km_per_s": 4.1, "lifetime_ps": 58, "percent_of_heat": 2.4}, {"branch": 3, "at": "q = (1/11, 1/11, 0)", "equivalent_wavevectors": 4, "frequency_cm-1": 29, "speed_km_per_s": 3.6, "lifetime_ps": 83, "percent_of_heat": 2.2}, {"branch": 2, "at": "q = (1/11, 0, 0)", "equivalent_wavevectors": 4, "frequency_cm-1": 11, "speed_km_per_s": 2.0, "lifetime_ps": 190, "percent_of_heat": 1.9}, {"branch": 2, "at": "q = (2/11, 1/11, 1/7)", "equivalent_wavevectors": 16, "frequency_cm-1": 30, "speed_km_per_s": 2.5, "lifetime_ps": 44, "percent_of_heat": 1.6}, {"branch": 3, "at": "q = (2/11, 1/11, 1/7)", "equivalent_wavevectors": 16, "frequency_cm-1": 48, "speed_km_per_s": 3.4, "lifetime_ps": 23, "percent_of_heat": 1.6}, {"branch": 3, "at": "q = (0, 0, 1/7)", "equivalent_wavevectors": 2, "frequency_cm-1": 11, "speed_km_per_s": 2.4, "lifetime_ps": 300, "percent_of_heat": 1.5}], "heat_capacity_weighted_anharmonic_linewidth_percent_of_frequency": 1.1, "cubic_forces_at_classical_thermal_displacements_percent_of_harmonic": 18, "four_phonon_percent_of_heat_carrying_phonons_scattering": 11, "tunnelling_percent_of_conductivity": 2}, "structure": {"cell": {"a": 5.502, "c": 10.731}, "sites": [["Cu", "4c", 0, 0.5, 0], ["Mo", "2a", 0, 0, 0], ["Se", "8i", 0.2442, 0.2442, 0.1309]], "relaxed_in": "r²SCAN+rVV10", "starting_structure": "a calculated one, made by putting other elements into a structure from the Materials Project or the Crystallography Open Database and relaxing it with the learned potential PET-OMat"}, "ground_state": {"method": "r²SCAN+rVV10", "program": "dft", "energy_above_hull_meV_per_atom": 37, "magnetic_order": "none"}, "notes_on_the_results": {"notes": ["The conductivity would be 14% higher without four-phonon scattering, and 4% lower in the relaxation-time approximation.", "Our own correction for the longest sound waves, which phono3py's mesh samples poorly, gives 7% of the conductivity.", "By the fitted force constants, the lowest optical mode at Γ is 78 cm⁻¹, with 69% of its kinetic energy on Se and 29% on Cu; and the lowest mode of the waves that double the cell, at the zone-boundary point q = (0, 0, 1), is 30 cm⁻¹, moving the atoms mostly perpendicular to c, with 58% of its kinetic energy on Se, 25% on Cu and 18% on Mo. Under 40 cm⁻¹ the fit can be off by tens of cm⁻¹, and can hide a weak instability. A mode can be low because its atoms are heavy, so these shares needn't show which atom is held most loosely.", "A separate calculation of its harmonic spectrum, by frozen waves, found no imaginary mode at its own wavevectors."]}, "run_times": {"this_property": ["Drawing of randomly displaced supercells: 1 s on 4 vCPUs (Intel Xeon).", "r²SCAN+rVV10 single point, 106 runs: from 7 s (28 atoms, 12 k-points) to 22 s (35 atoms, 24 k-points) on 16 vCPUs (AMD EPYC), summing to 23 min.", "r²SCAN+rVV10 single point, 46 runs: from 16 s (21 atoms, 9 k-points) to 37 s (21 atoms, 18 k-points) on 4 vCPUs (AMD EPYC), summing to 20 min.", "r²SCAN DFPT permittivity and Born charges with their ground state (7 atoms, 147 k-points, further k-points of its own for the field's response): 13 s on 16 vCPUs (AMD EPYC).", "phono3py and FourPhonon, phonon Boltzmann transport with three-phonon scattering and randomly sampled four-phonon processes, after a fit of force constants to given forces (7 atoms, 1,694 three-phonon q-points): 26 min on 16 vCPUs (AMD EPYC).", "Together these used 14 vCPU-hours."]}}